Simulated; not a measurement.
{"material": "amorphous Zn₅₈Ga₄₂ oxide", "family": "amorphous oxide semiconductors", "design": {"base": "Zn", "second": "Ga", "second_percent": 42, "third": null, "third_percent": 0, "fourth": null, "fourth_percent": 0}, "nominal_atomic_percent": {"Ga": 19.0, "O": 54.75, "Zn": 26.24}, "method": "One cell of this glass, which learned potentials quenched from the melt and DFT then relaxed. One cell's values scatter about the glass's. Springs kept the hot anions from pairing. So fast a quench leaves more disorder than a real glass has, and the composition may really crystallise or unmix. VASP then calculated the cells in r²SCAN+rVV10 at one k-point, without spin. A cell counts as relaxed if no force is over 0.15 eV/Å. A learned potential proposes how the ions follow a strain or a field, and directions in which it slides are pinned. That can leave one cell's modulus a fifth too high. The moduli are Voigt's averages, an upper bound. Neighbours are counted within 1.32 times the cation's usual distance to its three nearest anions, and their means are over the cations. The mean bond length averages each kind of bond's median. The formation energy is from the elements' crystals and molecules, whose runs had their own cutoff and k-meshes, with no correction. The electrons' responses are plain r²SCAN's. The spectrum is of independent electrons on a finer mesh, with the empty bands raised by HSE06's shift. Tauc's line is fitted where α is 30,000 to 200,000 per cm, and no gap is given where it ends well below the cells' lowest transitions. The index is at 633 nm, from ε∞ in a finite field, with that spectrum's dispersion.", "check_against_measurements": {"summary": "Against measurements on dense films and bulk glasses of oxides and oxynitrides, this method's mean error, and its root-mean-square error in a change, were: density 1% low and 5% (45 cases); Young's modulus 18% low and 21% (29 cases); index 1% high and 3% (34 cases); dielectric constant κ 3% low and 37% (76 cases); Tauc gap 13% low and 23% (31 cases, and 1 with no value). Over amorphous materials of all sorts, they were 1% high and 2% for 50 bond lengths, and 1% high and 13% for 53 coordination numbers. No formation energy or thermal conductivity was compared.", "properties": {"density": {"bar": "met", "least_change_taken_as_resolved": "12%"}, "Young's modulus": {"bar": "missed, with an error in a change of 21% (23% among films), against a bar of 11% and 64% for predicting no change", "least_change_taken_as_resolved": "26%"}, "refractive index": {"bar": "missed, with an error in a change of 4.1% among films, against a bar of 3.5% and 19% for predicting no change", "least_change_taken_as_resolved": "7%"}, "dielectric constant κ": {"bar": "missed, with an error in a change of 37% (45% among films), against a bar of 15% and 90% for predicting no change", "least_change_taken_as_resolved": "57%"}, "mean bond length": {"bar": "missed, with an error in a change of 2.7% among films, against a bar of 2% and 22% for predicting no change", "least_change_taken_as_resolved": "4%"}, "mean coordination number": {"bar": "missed, with an error in a change of 13% (15% among films), against a bar of 10% and 69% for predicting no change", "least_change_taken_as_resolved": "17%"}}}, "atoms_in_the_cell": {"Ga": 18, "O": 53, "Zn": 26}, "density_g_per_cm3": 5.428, "youngs_modulus_gpa": 97.542, "mean_coordination": 4.386, "mean_bond_length_angstrom": 1.956, "formation_energy_ev_per_atom": -1.761, "bulk_modulus_gpa": 88.443, "shear_modulus_gpa": 37.055, "failures": [], "structure_from_the_learned_potential": {"cubic_cell_side_angstrom": 10.567, "positions_angstrom": {"Ga": [[3.688, 4.634, 1.274], [0.494, 5.646, 5.844], [5.437, 6.792, 4.466], [0.035, 8.955, 2.997], [0.807, 3.049, 7.231], [8.967, 3.093, 4.605], [9.517, 9.838, 0.11], [2.828, 1.808, 2.008], [7.806, 7.417, 9.089], [3.226, 9.577, 3.855], [9.103, 3.778, 1.447], [5.769, 2.433, 0.713], [2.145, 1.556, 5.38], [0.975, 3.254, 0.1], [1.328, 3.928, 3.481], [8.469, 2.248, 9.614], [6.061, 3.859, 3.813], [0.291, 7.604, 8.388]], "O": [[7.137, 7.495, 4.499], [2.469, 3.108, 6.334], [4.183, 8.607, 7.13], [9.326, 7.733, 2.627], [5.969, 2.409, 2.616], [8.921, 0.482, 9.359], [3.91, 2.082, 0.446], [6.561, 8.768, 9.052], [8.465, 9.629, 6.523], [4.834, 3.526, 8.015], [5.371, 4.425, 0.501], [1.851, 5.449, 4.48], [0.721, 1.178, 6.57], [9.756, 3.563, 10.202], [7.629, 2.704, 0.621], [1.276, 2.405, 8.909], [10.477, 4.606, 7.387], [3.64, 8.951, 0.023], [9.143, 7.103, 7.826], [6.015, 0.705, 10.428], [9.784, 6.659, 5.077], [1.726, 8.557, 3.575], [0.055, 3.768, 4.938], [6.127, 0.6, 7.067], [8.415, 5.47, 1.668], [2.532, 4.242, 10.347], [3.738, 0.291, 2.611], [10.091, 10.438, 3.894], [0.63, 9.36, 8.987], [3.456, 0.256, 5.255], [8.896, 8.123, 10.362], [1.393, 6.874, 7.078], [8.338, 1.721, 5.566], [0.42, 9.61, 1.237], [1.609, 1.948, 3.683], [4.018, 6.383, 8.909], [1.218, 1.666, 1.06], [3.308, 0.703, 8.507], [9.105, 2.426, 2.802], [7.866, 3.069, 8.12], [0.755, 6.949, 10.142], [5.325, 2.838, 5.185], [3.135, 6.409, 1.484], [6.594, 10.439, 3.68], [4.573, 5.927, 5.83], [4.254, 8.024, 3.621], [3.116, 3.593, 2.647], [7.737, 4.421, 4.35], [6.313, 7.854, 1.392], [8.222, 10.169, 1.472], [5.484, 5.462, 3.101], [7.255, 5.702, 9.234], [0.405, 4.243, 1.854]], "Zn": [[8.61, 7.818, 5.977], [8.553, 6.128, 3.685], [7.493, 10.304, 8.165], [7.629, 1.144, 2.477], [3.326, 6.934, 6.94], [1.372, 0.447, 8.411], [4.154, 0.243, 10.212], [8.774, 4.792, 8.306], [4.648, 8.236, 8.932], [9.744, 0.332, 5.74], [2.518, 6.775, 3.351], [7.468, 8.735, 2.89], [1.715, 8.828, 0.04], [6.537, 5.854, 1.331], [4.407, 7.919, 1.54], [5.069, 1.15, 3.92], [5.437, 5.027, 9.062], [4.125, 4.101, 6.209], [7.132, 0.11, 5.459], [0.084, 1.176, 2.579], [4.328, 10.461, 7.07], [3.365, 2.682, 9.001], [2.456, 6.142, 9.954], [6.692, 9.543, 0.373], [6.355, 2.53, 7.048], [9.766, 6.785, 0.931]]}}, "structure_relaxed_by_dft": {"cubic_cell_side_angstrom": 10.518, "positions_angstrom": {"Ga": [[3.695, 4.626, 1.326], [0.513, 5.685, 5.863], [5.406, 6.731, 4.412], [0.021, 8.899, 3.042], [0.776, 3.052, 7.109], [8.894, 3.057, 4.626], [9.551, 9.835, 0.068], [2.781, 1.768, 1.971], [7.73, 7.412, 9.095], [3.208, 9.505, 3.842], [9.068, 3.762, 1.457], [5.75, 2.419, 0.666], [2.138, 1.501, 5.348], [0.972, 3.267, 0.067], [1.321, 3.863, 3.516], [8.458, 2.321, 9.523], [6.018, 3.839, 3.739], [0.242, 7.588, 8.396]], "O": [[7.099, 7.449, 4.485], [2.474, 3.065, 6.268], [4.267, 8.549, 7.002], [9.266, 7.694, 2.615], [5.936, 2.365, 2.568], [8.936, 0.556, 9.275], [3.876, 2.03, 0.424], [6.514, 8.768, 9.009], [8.412, 9.545, 6.553], [4.837, 3.468, 7.959], [5.335, 4.364, 0.475], [1.83, 5.41, 4.493], [0.71, 1.132, 6.536], [9.715, 3.674, 10.127], [7.624, 2.706, 0.605], [1.246, 2.431, 8.829], [0.017, 4.671, 7.416], [3.644, 8.888, 10.517], [9.049, 6.977, 7.828], [6.013, 0.73, 10.277], [9.718, 6.618, 5.063], [1.684, 8.489, 3.688], [0.057, 3.665, 5.018], [6.094, 0.612, 7.029], [8.39, 5.453, 1.686], [2.552, 4.22, 10.322], [3.697, 0.242, 2.562], [9.941, 10.381, 3.897], [0.576, 9.351, 9.032], [3.49, 0.249, 5.214], [8.906, 8.117, 10.289], [1.375, 6.984, 7.042], [8.233, 1.695, 5.6], [0.457, 9.564, 1.294], [1.574, 1.871, 3.646], [4.002, 6.345, 8.824], [1.155, 1.657, 1.013], [3.253, 0.672, 8.457], [9.05, 2.416, 2.825], [7.854, 3.193, 8.046], [0.761, 6.907, 10.116], [5.313, 2.809, 5.127], [3.101, 6.398, 1.478], [6.55, 10.35, 3.654], [4.546, 5.878, 5.787], [4.231, 7.968, 3.58], [3.106, 3.541, 2.67], [7.676, 4.401, 4.358], [6.319, 7.833, 1.346], [8.23, 10.168, 1.427], [5.438, 5.433, 3.004], [7.18, 5.713, 9.427], [0.409, 4.214, 1.89]], "Zn": [[8.502, 7.743, 5.964], [8.508, 6.082, 3.66], [7.435, 10.332, 8.175], [7.595, 1.124, 2.494], [3.306, 6.92, 6.878], [1.309, 0.477, 8.399], [4.138, 0.226, 10.142], [8.811, 4.874, 8.352], [4.632, 8.196, 8.847], [9.667, 0.301, 5.761], [2.497, 6.728, 3.345], [7.452, 8.683, 2.857], [1.734, 8.767, 0.096], [6.572, 5.827, 1.119], [4.418, 7.873, 1.527], [5.025, 1.132, 3.896], [5.413, 4.968, 8.992], [4.12, 4.054, 6.167], [7.069, 0.014, 5.446], [0.04, 1.129, 2.549], [4.307, 10.417, 7.044], [3.338, 2.665, 8.934], [2.462, 6.101, 9.899], [6.683, 9.547, 0.374], [6.416, 2.534, 6.912], [9.73, 6.758, 0.935]]}}, "run_times": ["melt and quench on the learned potential PET-MAD-S 1.6 (with VASP's single points, to correct its pressure), 6 runs (97 to 104 atoms): 1,926 to 4,218 s each on 16 vCPUs (AMD EPYC, Intel Xeon).", "r²SCAN+rVV10 relaxation in VASP, 6 runs (97 to 104 atoms): 968 to 2,787 s each on 16 vCPUs (AMD EPYC, Intel Xeon).", "r²SCAN response to a field in VASP, 4 runs (97 to 104 atoms): 2,509 to 3,528 s each on 16 vCPUs (AMD EPYC, Intel Xeon).", "r²SCAN+rVV10 force constants in VASP, 4 runs (97 to 104 atoms): 1,203 to 1,726 s each on 16 vCPUs (AMD EPYC, Intel Xeon).", "r²SCAN+rVV10 elastic constants in VASP, 6 runs (97 to 104 atoms): 1,872 to 3,262 s each on 16 vCPUs (AMD EPYC, Intel Xeon).", "HSE06 levels in VASP, 4 runs (97 to 104 atoms): 290 to 530 s each on 16 vCPUs (AMD EPYC).", "r²SCAN optical spectrum in VASP, 4 runs (97 to 104 atoms): 1,189 to 3,331 s each on 16 vCPUs (AMD EPYC, Intel Xeon).", "r²SCAN response to a field in VASP (again, by damped steps, as the Born charges had missed their sum rule) (97 atoms): 3,724 s on 16 vCPUs (AMD EPYC)."]}